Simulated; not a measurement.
{"formula": "Nb5Si2P", "space_group": "I4/mcm", "property": "relaxed structure and formation energy", "method": {"name": "r²SCAN", "program": "dft", "known_error": "On alloys and other crystals with few anions or none in our tests, it missed measured formation enthalpies by 0.05 eV per atom and volumes by 1.5% on average. Its competing phases and elements may have used any of our builds. Put on one zero, their energies agreed within 0.13 meV per atom in nine of ten, but about one magnetic run in fifty ended in another state."}, "notes": ["A learned potential took the relaxation's first steps, and DFT finished it. No distortion of lower symmetry was looked for, except any that an order of spins or orbitals brings, so the crystal may be unstable against one.", "The hull is built from a list of measured and predicted phases of these elements, in the same method. Most of those were relaxed by a learned potential and then loosely by DFT, which in a few left the potential's cell as it was.", "In our tests the cohesive energies of 22 transition metals missed by 0.4 eV per atom on average, and a compound carries its elements' errors in proportion.", "The states at the Fermi level are averaged over about 0.1 eV.", "A label such as Nb1 counts that element's sites, in the structure's order.", "The formation energy is relative to bcc Nb, diamond Si and black P (measured enthalpies usually start from red P or else from white P, which lies higher).", "Our list of phases has no other structure of this formula, so none was compared."], "values": {"formation_energy_eV_per_atom": -0.771, "energy_above_hull_meV_per_atom": 49, "cohesive_energy_eV_per_atom": 6.38, "band_gap_eV": 0.0, "states_at_fermi_level_per_eV_per_atom": 0.52, "unenhanced_sommerfeld_coefficient_mJ_per_K2_per_mol_of_atoms": 1.23, "density_g_per_cm3": 7.24, "volume_Å3_per_atom": 15.82, "magnetic_order": "none", "dimensions_of_bonding": 3, "is_polar": false, "nearest_neighbours_Å": {"Si–Si": 2.39, "Nb–Si": 2.57, "Nb–P": 2.71}, "neighbours": {"Nb1": "4 Si at 2.57 Å, 2 P at 2.96 Å and 8 Nb at 3.02 Å", "Nb2": "3 Si (1 at 2.59 and 2 at 2.63 Å), 2 P at 2.71 Å and 10 Nb at 2.83 to 3.45 Å", "Si": "1 Si at 2.39 Å and 8 Nb (2 at 2.57, 2 at 2.59 and 4 at 2.63 Å)", "P": "10 Nb (8 at 2.71 and 2 at 2.96 Å)"}, "lowest_mixture_of_other_formulas": [{"formula": "Nb5Si3", "space_group": "I4/mcm", "share_of_atoms": 0.667, "formation_energy_eV_per_atom": -0.738, "structure_is_from": "the Materials Project"}, {"formula": "Nb5P3", "space_group": "Pnma", "share_of_atoms": 0.333, "formation_energy_eV_per_atom": -0.985, "structure_is_from": "the Materials Project"}], "energy_above_that_mixture_meV_per_atom": 49}, "structure": {"cell": {"a": 6.537, "c": 11.849}, "sites": [["Nb", "4c", 0, 0, 0], ["Nb", "16l", 0.1664, 0.6664, 0.1498], ["Si", "8h", 0.371, 0.871, 0], ["P", "4a", 0, 0, 0.25]], "relaxed_in": "r²SCAN", "before_relaxation": {"source": "a calculated one from the Alexandria database", "space_group": "I4/mcm", "cell": {"a": 6.568, "c": 11.902}, "sites": [["Nb", "4c", 0, 0, 0], ["Nb", "16l", 0.1665, 0.6665, 0.1503], ["Si", "8h", 0.3708, 0.8708, 0], ["P", "4a", 0, 0, 0.25]]}}, "notes_on_the_results": {"notes": ["No lower state came from starting with parallel spins."]}, "run_times": {"relaxation_and_ground_state": ["The learned potential PET-MAD, first guess at the structure, which DFT may not use (16 atoms): 19 s on 4 vCPUs (AMD EPYC).", "r²SCAN single point, 4 runs (16 atoms): from 7 s (147 k-points, light settings) to 23 s (147 k-points, spin-polarised, light settings) on 4 vCPUs (AMD EPYC), summing to 61 s.", "r²SCAN single point (16 atoms, 432 k-points): 9 s on 16 vCPUs (AMD EPYC).", "r²SCAN relaxation (16 atoms, 144 k-points, 6 steps): 8 s on 16 vCPUs (AMD EPYC).", "r²SCAN single point with band energies (16 atoms, 200 k-points, bands at 90 k-points): 10 s on 16 vCPUs (AMD EPYC).", "Together these used 13 vCPU-minutes."]}}